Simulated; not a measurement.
{"formula": "Ac2CuRuO6", "space_group": "I4/m", "property": "relaxed structure and formation energy", "method": {"name": "r²SCAN+U (U = 3 eV on Cu)", "program": "dft", "known_error": "On oxides, oxysalts and halides of mono- and divalent Cu in our tests, each left out of the fit of its elements' energies, it missed measured formation enthalpies by 0.02 eV per atom on average."}, "notes": ["A learned potential took the relaxation's first steps, and DFT finished it. No distortion of lower symmetry was looked for, except any that an order of spins or orbitals brings, so the crystal may be unstable against one.", "The values with spin–orbit coupling rest on a further run, with no atom moved and the spins started along c. All the others leave it out.", "The hull is built from a list of measured and predicted phases of these elements, in the same method. Most of those were relaxed by a learned potential and then loosely by DFT, which in a few left the potential's cell as it was.", "The energies of the metals with a U, and of O₂, F₂ and Cl₂, each have a shift that is fitted to measured formation enthalpies.", "A label such as O1 counts that element's sites, in the structure's order.", "Our list of phases has no other structure of this formula, so none was compared.", "Actinium has no stable isotope, so this crystal is radioactive.", "Its two gaps alone don't show whether spin–orbit coupling has inverted the bands.", "The magnetic orders were compared without spin–orbit coupling, which is strong on Ru, and can change which is lowest.", "r²SCAN+U can choose the wrong magnetic order, or give one to a crystal that really has none."], "caution": "Some of these results are doubtful; see the notes after them.", "structure": {"cell": {"a": 5.584, "c": 8.299}, "sites": [["Cu", "2a", 0, 0, 0], ["Ac", "4d", 0, 0.5, 0.25], ["Ru", "2b", 0, 0, 0.5], ["O", "4e", 0, 0, 0.2664], ["O", "8h", 0.1964, 0.3033, 0]], "relaxed_in": "r²SCAN+U (U = 3 eV on Cu)", "before_relaxation": {"source": "a calculated one from the Open Quantum Materials Database", "space_group": "I4/m", "cell": {"a": 5.526, "c": 8.364}, "sites": [["Cu", "2a", 0, 0, 0], ["Ac", "4d", 0, 0.5, 0.25], ["Ru", "2b", 0, 0, 0.5], ["O", "4e", 0, 0, 0.2624], ["O", "8h", 0.193, 0.3071, 0]]}}, "values": {"formation_energy_eV_per_atom": -2.472, "energy_above_hull_meV_per_atom": 0, "band_gap_eV": 0.0, "states_at_fermi_level_per_eV_per_atom": 0.05, "unenhanced_sommerfeld_coefficient_mJ_per_K2_per_mol_of_atoms": 0.11, "density_g_per_cm3": 9.17, "volume_Å3_per_atom": 12.94, "magnetic_order": "antiferromagnetic", "kind_of_order_is_decided_in_this_method": false, "net_moment_μB_per_formula_unit": 0.0, "formation_energy_with_spin_orbit_eV_per_atom": -2.468, "band_gap_with_spin_orbit_eV": 0.05, "dimensions_of_bonding": 3, "is_polar": false, "nearest_neighbours_Å": {"Ru–O": 1.94, "Cu–O": 2.02, "Ac–O": 2.59}, "neighbours": {"Cu": "6 O (4 at 2.02 and 2 at 2.21 Å) [CuO₆ octahedron]", "Ac": "12 O (4 at 2.59, 4 at 2.80 and 4 at 3.17 Å) [distorted AcO₁₂ cuboctahedron]", "Ru": "6 O (2 at 1.94 and 4 at 2.02 Å) [RuO₆ octahedron]", "O1": "1 Ru at 1.94 Å, 1 Cu at 2.21 Å (Ru–O–Cu 180°) and 4 Ac at 2.80 Å", "O2": "1 Cu at 2.02 Å, 1 Ru at 2.02 Å (Cu–O–Ru 156°) and 4 Ac (2 at 2.59 and 2 at 3.17 Å)"}, "shortest_distances_of_other_pairs_Å": {"Cu–Ac": 3.48, "Ac–Ru": 3.48, "Cu–Ru": 3.95, "Ac–Ac": 3.95}, "lowest_mixture_of_other_formulas": [{"formula": "Ac5Ru2O12", "space_group": "C2/m", "share_of_atoms": 0.691, "formation_energy_eV_per_atom": -2.965, "structure_is_by_analogy": true}, {"formula": "Ac4Ru6O19", "space_group": "I23", "share_of_atoms": 0.132, "formation_energy_eV_per_atom": -2.231, "structure_is_by_analogy": true}, {"formula": "CuO", "space_group": "C2/c", "share_of_atoms": 0.109, "formation_energy_eV_per_atom": -0.813, "structure_is_from": "the Materials Project"}, {"formula": "Cu2O", "space_group": "Pn-3m", "share_of_atoms": 0.068, "formation_energy_eV_per_atom": -0.575, "structure_is_from": "the Materials Project"}], "energy_above_that_mixture_meV_per_atom": -2}, "notes_on_the_results": {"notes": ["The states at the Fermi level are averaged over about 0.1 eV. Its bands overlap so little that this average may be what gives it most of them, so they and the Sommerfeld coefficient are only rough.", "Through its 6 O, Cu shares faces with 8 Ac, and corners with 6 Ru. Through its 12 O, Ac shares faces with 4 Cu, 6 Ac and 4 Ru, and corners with 12 Ac. Through its 6 O, Ru shares faces with 8 Ac, and corners with 6 Cu.", "The formation energy is relative to Cu's fitted energy, fcc Ac, hcp Ru and O₂'s fitted energy.", "The magnetic order is undecided, since the lowest states are too close to rank with confidence.", "The Cu and Ru ions lie on a symmetry axis and, by a rough count from the net moment, may have their d level partly filled, and no run started from a Jahn–Teller distortion that alternates from ion to ion. So r²SCAN+U could have missed a gap that needs such a distortion, or an order of the orbitals or charges.", "Occupations of the d shells' natural orbitals, out of 1 for each spin, with U = 3 eV on Cu: Cu, majority 1.00, 0.99 × 3, 0.98 and minority 0.99 × 3, 0.98, 0.44.", "The electrons with a U may settle in several states, and this is the lowest that a search found in this cell.", "Any gap is under 0.05 eV, as the valence and conduction bands touch or nearly do.", "The crystal comes out as a metal with its U, which suits insulators: a U favours moments, and an order of charges or orbitals that would open a gap can be missed."]}, "run_times": {"relaxation_and_ground_state": ["The learned potential PET-MAD, first guess at the structure, which DFT may not use (10 atoms): 12 s on 4 vCPUs (AMD EPYC).", "r²SCAN+U single point, 11 runs: from 11 s (10 atoms, 144 k-points, light settings) to 82 s (20 atoms, 72 k-points, spin-polarised, light settings) on 4 vCPUs (Intel Xeon), summing to 7.1 min.", "r²SCAN+U single point, 7 runs (spin-polarised): from 37 s (20 atoms, 72 k-points, light settings) to 2.7 min (20 atoms, 108 k-points, light settings) on 16 vCPUs (Intel Xeon), summing to 7.8 min.", "r²SCAN+U search for the lowest filling of the orbitals, 2 runs (spin-polarised, light settings): 20 s (20 atoms, 18 k-points) and 31 s (10 atoms, 3×3×3 k-mesh) on 4 vCPUs (Intel Xeon).", "r²SCAN+U relaxation (10 atoms, 300 k-points, spin-polarised, 8 steps): 2.0 min on 16 vCPUs (Intel Xeon).", "r²SCAN+U single point with band energies, 2 runs (20 atoms, 392 k-points, spin-polarised): 42 s (bands at 3 k-points) and 2.5 min (bands at 147 k-points) on 16 vCPUs (Intel Xeon).", "r²SCAN+U single point with density of states (20 atoms, 72 k-points, 576-point k-mesh for the density of states, spin-polarised): 33 s on 16 vCPUs (Intel Xeon).", "r²SCAN+U+SOC single point with density of states (20 atoms, 72 k-points, 576-point k-mesh for the density of states): 9.8 min on 16 vCPUs (Intel Xeon).", "r²SCAN+U+SOC single point with band energies, 2 runs (20 atoms, 72 k-points): 5.4 min (bands at 9 k-points) and 18 min (with a search for the band edges over many further k-points) on 16 vCPUs (Intel Xeon).", "Together these used 13 vCPU-hours."]}}